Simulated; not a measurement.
{"formula": "Y3Mg3Pd2Al", "space_group": "P-62m", "property": "relaxed structure and formation energy", "method": {"name": "r²SCAN", "program": "dft", "known_error": "On alloys and other crystals with few anions or none in our tests, it missed measured formation enthalpies by 0.05 eV per atom and volumes by 1.5% on average. Its competing phases and elements may have used any of our builds. Put on one zero, their energies agreed within 0.13 meV per atom in nine of ten, but about one magnetic run in fifty ended in another state."}, "notes": ["A learned potential took the relaxation's first steps, and DFT finished it. No distortion of lower symmetry was looked for, except any that an order of spins or orbitals brings, so the crystal may be unstable against one.", "The hull is built from a list of measured and predicted phases of these elements, in the same method. Most of those were relaxed by a learned potential and then loosely by DFT, which in a few left the potential's cell as it was.", "In our tests the cohesive energies of 22 transition metals missed by 0.4 eV per atom on average, and a compound carries its elements' errors in proportion.", "The states at the Fermi level are averaged over about 0.1 eV.", "The formation energy is relative to hcp Y (ferromagnetic in r²SCAN, unlike the real metal; the moments lower that metal by about 40 meV per Y atom), hcp Mg, fcc Pd (ferromagnetic in r²SCAN, unlike the real metal; the moments lower that metal by about 10 meV per Pd atom) and fcc Al.", "Our list of phases has no other structure of this formula, so none was compared."], "structure": {"cell": {"a": 7.473, "c": 4.159}, "sites": [["Y", "3f", 0.42, 0, 0], ["Mg", "3g", 0.7506, 0, 0.5], ["Pd", "2d", "1/3", "2/3", 0.5], ["Al", "1a", 0, 0, 0]], "relaxed_in": "r²SCAN", "before_relaxation": {"source": "a calculated one from the Open Quantum Materials Database", "space_group": "P-62m", "cell": {"a": 7.494, "c": 4.137}, "sites": [["Y", "3f", 0.4176, 0, 0], ["Mg", "3g", 0.7476, 0, 0.5], ["Pd", "2d", "1/3", "2/3", 0.5], ["Al", "1a", 0, 0, 0]]}}, "values": {"formation_energy_eV_per_atom": -0.521, "energy_above_hull_meV_per_atom": 59, "cohesive_energy_eV_per_atom": 3.77, "band_gap_eV": 0.0, "states_at_fermi_level_per_eV_per_atom": 0.79, "unenhanced_sommerfeld_coefficient_mJ_per_K2_per_mol_of_atoms": 1.86, "density_g_per_cm3": 4.78, "volume_Å3_per_atom": 22.35, "magnetic_order": "none", "dimensions_of_bonding": 3, "is_polar": false, "nearest_neighbours_Å": {"Mg–Al": 2.79, "Mg–Pd": 2.86, "Y–Pd": 3.06}, "neighbours": {"Y": "4 Pd at 3.06 Å, 1 Al at 3.14 Å and 6 Mg (2 at 3.23 and 4 at 3.44 Å)", "Mg": "2 Al at 2.79 Å, 2 Pd at 2.86 Å, 2 Mg at 3.23 Å and 6 Y (2 at 3.23 and 4 at 3.44 Å)", "Pd": "3 Mg at 2.86 Å and 6 Y at 3.06 Å", "Al": "6 Mg at 2.79 Å and 3 Y at 3.14 Å"}, "shortest_distances_of_other_pairs_Å": {"Y–Y": 3.88}, "lowest_mixture_of_other_formulas": [{"formula": "YMgPd", "space_group": "P-62m", "share_of_atoms": 0.667, "formation_energy_eV_per_atom": -0.688, "structure_is_from": "the Materials Project"}, {"formula": "YMgAl", "space_group": "P-62m", "share_of_atoms": 0.333, "formation_energy_eV_per_atom": -0.364, "structure_is_from": "the Materials Project"}], "energy_above_that_mixture_meV_per_atom": 59}, "notes_on_the_results": {"notes": ["No lower state came from starting with parallel or opposed spins."]}, "run_times": {"relaxation_and_ground_state": ["The learned potential PET-MAD, first guess at the structure, which DFT may not use (9 atoms): 17 s on 4 vCPUs (AMD EPYC).", "r²SCAN single point, 10 runs (9 atoms): from 6 s (324 k-points, light settings) to 19 s (54 k-points, spin-polarised) on 4 vCPUs (AMD EPYC), summing to 2.1 min.", "r²SCAN single point, 4 runs (18 atoms, spin-polarised, light settings): from 15 s (5×5×5 k-mesh) to 67 s (162 k-points) on 16 vCPUs (Intel Xeon), summing to 2.5 min.", "r²SCAN relaxation (9 atoms, 225 k-points, 5 steps): 18 s on 4 vCPUs (AMD EPYC).", "r²SCAN relaxation (9 atoms, 588 k-points, 7 steps): 22 s on 16 vCPUs (Intel Xeon).", "r²SCAN single point with band energies (9 atoms, 270 k-points, bands at 120 k-points): 13 s on 16 vCPUs (Intel Xeon).", "Together these used 60 vCPU-minutes."]}}